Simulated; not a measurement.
{"material": "amorphous Ge₈Si₈Se₇₅Te₉", "family": "selector and phase-change alloys", "design": {"base": "Se", "second": "Ge", "second_percent": 8, "third": "Te", "third_percent": 9, "fourth": "Si", "fourth_percent": 8}, "nominal_atomic_percent": {"Ge": 8.0, "Se": 75.0, "Si": 8.0, "Te": 9.0}, "method": "One cell of this glass, which learned potentials quenched from the melt and DFT then relaxed. One cell's values scatter about the glass's. The melts were cooled under a load, which was chosen to bring six trial glasses near their measured densities. So fast a quench leaves more disorder than a real glass has, and the composition may really crystallise or unmix. VASP then calculated the cells in r²SCAN+rVV10 at one k-point, without spin. A cell counts as relaxed if no force is over 0.15 eV/Å. A learned potential proposes how the ions follow a strain or a field, and directions in which it slides are pinned. That can leave one cell's modulus a fifth too high. The moduli are Voigt's averages, an upper bound. Neighbours are counted within 0.4 Å of the sum of their covalent radii but not across four-membered rings, and their means are over the atoms. The mean bond length averages each kind of bond's median. The formation energy is from the elements' crystals and molecules, whose runs had their own cutoff and k-meshes, with no correction. The electrons' responses are plain r²SCAN's. The spectrum is of independent electrons on a finer mesh, with the empty bands raised by HSE06's shift. Tauc's line is fitted where α is 100,000 to 400,000 per cm. The index is at 1550 nm, from that spectrum alone. The index leaves out the defects' absorption, below the Tauc gap or under 0.25 eV in r²SCAN. A nearly gapless cell's index can be a fifth from the others'.", "check_against_measurements": {"summary": "Against measurements on chalcogenide films and glasses, this method's mean error, and its root-mean-square error in a change, were: density 3% low and 4% (32 cases, and 1 with no value); Young's modulus 14% low and 20% (32 cases); index 7% high and 11% (18 cases); dielectric constant κ 4% high and 24% (8 cases, and 2 with no value); Tauc gap 22% low and 29% (27 cases). Over amorphous materials of all sorts, they were 1% high and 2% for 50 bond lengths, and 1% high and 13% for 53 coordination numbers. Between like materials the Tauc gap did no better than predicting no change. There were too few cases to judge dielectric constant κ. No formation energy or thermal conductivity was compared.", "properties": {"density": {"bar": "met", "least_change_taken_as_resolved": "10%"}, "Young's modulus": {"bar": "missed, with an error in a change of 20%, against a bar of 13% and 44% for predicting no change", "least_change_taken_as_resolved": "22%"}, "refractive index": {"bar": "missed, with an error in a change of 11%, against a bar of 3.5% and 22% for predicting no change", "least_change_taken_as_resolved": "13%"}, "mean bond length": {"bar": "missed, with an error in a change of 2.7% among films, against a bar of 2% and 22% for predicting no change", "least_change_taken_as_resolved": "4%"}, "mean coordination number": {"bar": "missed, with an error in a change of 13% (15% among films), against a bar of 10% and 69% for predicting no change", "least_change_taken_as_resolved": "17%"}}, "failed": {"Tauc gap, between like materials": "an error in a change of 29%, against a bar of 9% and 24% for predicting no change"}}, "atoms_in_the_cell": {"Ge": 8, "Se": 75, "Si": 8, "Te": 9}, "density_g_per_cm3": 4.188, "youngs_modulus_gpa": 14.877, "mean_coordination": 2.38, "mean_bond_length_angstrom": 2.398, "formation_energy_ev_per_atom": -0.087, "bulk_modulus_gpa": 10.789, "shear_modulus_gpa": 5.856, "failures": [], "structure_from_the_learned_potential": {"cubic_cell_side_angstrom": 14.563, "positions_angstrom": {"Ge": [[12.466, 9.036, 10.319], [0.984, 1.018, 8.658], [9.733, 6.645, 1.022], [9.15, 13.938, 8.739], [9.03, 12.73, 2.13], [4.95, 11.088, 2.821], [6.526, 1.941, 8.984], [7.125, 6.973, 13.026]], "Se": [[2.016, 13.103, 13.325], [7.3, 3.713, 5.096], [1.442, 10.203, 3.865], [3.602, 9.215, 3.995], [14.194, 2.923, 13.816], [0.178, 8.966, 9.627], [5.301, 14.13, 0.071], [4.95, 1.451, 5.543], [7.615, 12.779, 10.114], [9.057, 13.418, 14.4], [5.053, 11.399, 12.093], [5.099, 9.967, 10.179], [1.394, 9.236, 12.968], [7.493, 14.198, 3.245], [8.723, 1.179, 0.149], [1.796, 4.656, 1.377], [0.038, 9.936, 7.51], [6.383, 4.712, 13.102], [10.993, 3.726, 10.19], [3.152, 10.946, 9.282], [10.693, 4.459, 0.769], [9.032, 12.708, 6.718], [14.279, 1.092, 12.288], [11.277, 8.005, 2.195], [13.6, 2.488, 2.596], [9.385, 5.179, 7.672], [5.619, 8.399, 14.199], [12.799, 12.862, 6.685], [13.569, 7.08, 14.322], [11.167, 14.0, 10.019], [8.77, 1.689, 8.325], [2.661, 6.835, 1.0], [2.444, 11.912, 0.719], [4.993, 0.619, 7.758], [9.357, 7.627, 13.484], [4.931, 3.782, 5.611], [11.324, 12.873, 2.717], [5.554, 2.548, 1.848], [1.843, 14.259, 6.83], [7.084, 7.133, 10.639], [9.118, 3.817, 11.687], [1.786, 5.548, 12.258], [14.438, 8.476, 3.734], [12.398, 5.316, 11.122], [1.574, 4.069, 7.121], [6.662, 10.365, 13.378], [0.062, 13.225, 3.105], [13.372, 1.794, 7.96], [8.025, 5.81, 5.849], [9.015, 8.585, 6.924], [3.442, 2.46, 13.129], [11.214, 8.256, 6.349], [3.795, 13.01, 3.962], [8.265, 10.502, 1.855], [2.102, 1.076, 1.631], [12.264, 10.205, 12.408], [7.731, 14.516, 11.671], [6.09, 4.273, 9.047], [1.017, 5.838, 8.581], [5.703, 11.354, 6.71], [2.267, 2.571, 9.653], [11.765, 12.073, 0.469], [11.023, 7.147, 10.302], [10.357, 2.965, 4.362], [14.259, 13.749, 13.583], [5.853, 1.205, 11.147], [2.012, 1.314, 5.169], [12.517, 3.909, 4.235], [0.154, 13.579, 9.762], [11.396, 10.605, 8.902], [7.726, 6.124, 2.18], [13.661, 10.688, 1.049], [0.886, 5.036, 4.952], [6.642, 10.736, 4.649], [4.235, 7.706, 7.255]], "Si": [[12.881, 14.212, 8.552], [6.81, 0.715, 1.346], [13.79, 9.304, 13.794], [4.036, 1.41, 0.511], [1.242, 7.132, 13.803], [7.229, 4.856, 10.933], [1.729, 3.826, 13.785], [2.273, 13.494, 2.385]], "Te": [[3.24, 6.946, 9.397], [0.245, 7.382, 6.074], [14.054, 0.786, 4.424], [8.806, 3.734, 2.364], [11.75, 5.698, 6.842], [9.628, 9.258, 3.661], [9.164, 9.568, 9.358], [3.384, 10.19, 6.774], [10.834, 14.155, 5.675]]}}, "structure_relaxed_by_dft": {"cubic_cell_side_angstrom": 14.617, "positions_angstrom": {"Ge": [[12.395, 9.098, 10.343], [0.866, 0.912, 8.514], [9.923, 6.587, 1.134], [9.131, 13.895, 8.797], [9.069, 12.768, 2.131], [4.988, 11.185, 2.815], [6.561, 1.903, 9.144], [7.177, 6.984, 13.206]], "Se": [[2.056, 13.192, 13.302], [7.531, 3.437, 5.169], [1.497, 10.471, 3.916], [3.582, 9.309, 3.964], [14.236, 2.926, 13.75], [0.084, 9.134, 9.729], [5.319, 14.217, 14.599], [4.897, 1.385, 5.721], [7.645, 12.701, 10.194], [9.015, 13.374, 14.444], [5.053, 11.38, 12.156], [5.058, 9.89, 10.274], [1.33, 9.341, 12.968], [7.526, 14.26, 3.209], [8.769, 1.109, 0.063], [1.579, 4.766, 1.33], [14.509, 9.928, 7.536], [6.491, 4.705, 13.309], [11.084, 3.753, 10.33], [3.107, 10.789, 9.315], [10.906, 4.452, 0.742], [8.966, 12.762, 6.719], [14.354, 1.099, 12.226], [11.421, 8.133, 2.186], [13.81, 2.741, 2.579], [9.497, 5.079, 7.814], [5.611, 8.419, 14.287], [12.716, 12.874, 6.566], [13.5, 7.203, 14.228], [11.203, 13.994, 10.01], [8.792, 1.62, 8.479], [2.479, 6.94, 1.004], [2.459, 12.003, 0.652], [5.002, 0.57, 7.966], [9.371, 7.717, 13.759], [5.153, 3.684, 5.791], [11.353, 12.917, 2.763], [5.622, 2.536, 1.834], [1.813, 14.306, 6.682], [7.205, 7.09, 10.808], [9.212, 3.768, 11.837], [1.741, 5.632, 12.279], [14.424, 8.848, 3.853], [12.364, 5.432, 11.283], [1.534, 4.013, 7.299], [6.672, 10.392, 13.454], [0.091, 13.412, 3.055], [13.317, 1.716, 7.87], [8.146, 5.587, 5.944], [9.008, 8.474, 6.854], [3.506, 2.639, 13.177], [11.212, 8.188, 6.379], [3.78, 13.104, 3.929], [8.283, 10.528, 1.85], [2.133, 1.118, 1.523], [12.244, 10.392, 12.381], [7.799, 14.474, 11.735], [6.133, 4.24, 9.256], [0.979, 5.902, 8.612], [5.555, 11.489, 6.648], [2.126, 2.589, 9.452], [11.815, 12.166, 0.491], [10.943, 7.231, 10.515], [10.392, 3.019, 4.421], [14.342, 13.796, 13.508], [5.893, 1.099, 11.289], [2.048, 1.448, 5.171], [13.358, 4.273, 4.369], [0.111, 13.532, 9.639], [11.312, 10.607, 8.85], [8.084, 6.003, 2.494], [13.745, 10.826, 0.962], [0.942, 5.1, 4.817], [6.61, 10.774, 4.688], [4.352, 7.616, 7.308]], "Si": [[12.85, 14.167, 8.471], [6.857, 0.698, 1.281], [13.759, 9.447, 13.747], [4.092, 1.469, 0.456], [1.138, 7.231, 13.802], [7.314, 4.822, 11.128], [1.693, 3.907, 13.801], [2.303, 13.605, 2.309]], "Te": [[3.236, 6.876, 9.406], [0.257, 7.591, 6.1], [14.126, 0.943, 4.361], [9.105, 3.566, 2.421], [11.833, 5.687, 7.008], [9.646, 9.236, 3.604], [9.038, 9.694, 9.235], [3.401, 10.055, 6.779], [10.744, 14.231, 5.649]]}}, "run_times": ["melt and quench on a learned NEP in LAMMPS, and an anneal on PET-MAD-S 1.6, 6 runs (100 atoms): 641 to 1,455 s each on 4 vCPUs (AMD EPYC, Intel Xeon).", "r²SCAN+rVV10 relaxation in VASP, 6 runs (100 atoms): 829 to 2,202 s each on 16 vCPUs (AMD EPYC).", "r²SCAN response to a field in VASP, 4 runs (100 atoms): 1,357 to 3,701 s each on 16 vCPUs (AMD EPYC).", "r²SCAN+rVV10 force constants in VASP, 4 runs (100 atoms): 528 to 1,025 s each on 16 vCPUs (AMD EPYC, Intel Xeon).", "r²SCAN+rVV10 elastic constants in VASP, 6 runs (100 atoms): 669 to 2,875 s each on 16 vCPUs (AMD EPYC, Intel Xeon).", "HSE06 levels in VASP, 4 runs (100 atoms): 212 to 247 s each on 16 vCPUs (AMD EPYC, Intel Xeon).", "r²SCAN optical spectrum in VASP, 4 runs (100 atoms): 616 to 1,067 s each on 16 vCPUs (AMD EPYC)."]}